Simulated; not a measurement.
{"material": "amorphous SiO₂/largely crystalline HfO₂ with an oxide layer of 75% Sr and 25% Ho", "family": "dipole layers between amorphous silica and largely crystalline hafnia", "design": {"dopant": "Sr", "codopant": "Ho", "share": 25}, "added_cations_1e14_per_cm2": {"Ho": 1.81, "Sr": 5.44}, "method": "Learned potentials made this structure. NEP89 quenched the two films, and PET-MAD relaxed them, and then, with every mass set to 25 u, melted the middle of the stack at 5000 K, held it at 3200 K for 4.5 ps, cooled it to 1400 K in 9 ps and then to 100 K, and relaxed it. r²SCAN in our DFT code at 500 eV (PAW, Γ point, dipole correction) then relaxed it for up to 12 steps, towards 0.12 eV/Å. Atoms tagged 0 stayed where the potentials put them, and those tagged 2 moved as one body. The undoped stacks' and crystalline oxides' values were calculated beforehand in our DFT code, with the same PAW files. A threshold shift is the vacuum step of a blank, which is the same stack with a layer of HfO₂, less this stack's. The learned potential is poor for open 4f shells, so it melted Y in place of Ho, and only the DFT relaxation tells the two apart. There Ho is trivalent, with its 4f electrons held in the core, so their levels are left out of the gap.", "check_against_measurements": "This method missed its check: for six elements, differences between mean shifts were 0.32 V off, where 0.25 was allowed and predicting no change gives 0.44. That supports a large change's direction, and not its size. The other quantities are unchecked. No measured shift was compared for Ho. Measured with Sr alone, in other stacks: the most negative of five caps of unknown dose (Kirsch et al., Applied Physics Letters, 2008), whose shifts were 0.25 to 0.6 V in size (Sivasubramani et al., VLSI Symposium 2007).", "limits": "There is no silicon channel, gate metal or fixed charge, and the layer was put at the interface by hand. The potentials have no explicit long-range electrostatics. PET-MAD's energies favour large dipoles more than r²SCAN's do, so it probably exaggerates differences between layers. The slab's free faces can set its gap. The melt's height is fixed by an assumed volume for each oxide, which the added thickness mostly repeats.", "note": "This is one small glass. Its step scatters from glass to glass by 0.6 to 1.2 V, depending on the layer, so only the mean of many is a prediction. A state's shares are as our DFT code divides it among the atoms, and another division would give other shares.", "caution": "Some of these results are doubtful; see the notes after them.", "zero_of_the_shifts": "The blank only adds HfO₂ to HfO₂, which should shift nothing, yet its vacuum step lies 0.26 ± 0.05 V from that of the stack with no layer, for an unknown cause. So the zero of these shifts is unsure by about that much, and those from the blank were mostly more negative than the measured ones.", "threshold_shift_of_all_cells_V": {"mean": -0.954, "standard_error": 0.081, "cells": 128, "mean_from_the_stack_with_no_layer": -0.689}, "r2SCAN": {"vacuum_step_hafnia_less_silica_eV": -0.701, "slab_gap_eV": 3.947, "highest_filled_state_shares": {"O": 0.95, "Si": 0.01, "Hf": 0.02, "Sr": 0.02, "Ho": 0.01}, "lowest_empty_state_shares": {"O": 0.61, "Si": 0.05, "Hf": 0.12, "Sr": 0.21, "Ho": 0.02}, "threshold_shift_V": -1.157, "largest_force_left_eV_per_angstrom": 0.112, "dopants": {"Ho": {"effective_coordination_number": 5.18, "oxygen_bond_angstrom": 2.224, "share_of_its_oxygens_on_Si": 0.11, "share_of_its_oxygens_on_Hf": 0.67}, "Sr": {"effective_coordination_number": 4.85, "oxygen_bond_angstrom": 2.511, "share_of_its_oxygens_on_Si": 0.43, "share_of_its_oxygens_on_Hf": 0.52}}, "Si_O_Si_bridges": 45, "oxygens_on_one_Si": 6, "O_O_bonds": 0}, "structure_from_the_learned_potentials": {"cell_angstrom": [10.5, 10.5, 29.0], "elements": "O O Si O Si O O O O O Si Si O O O O O O O Si O O Si O O O O O Si O O O O Si O Si O Si O O Si O O O Si O O O Si O Si Si Si Si Si O O O O O O O O O Si Si Si Si O Si O Si Hf O O O Hf Hf O O O O O O Hf Hf O O O O O O O O O O O O O O O Hf Hf O O Hf Hf O O Hf Hf O O O Hf O O Hf Hf Hf O Hf O O O O O Hf O O Hf Hf O Hf O O O O Hf Hf O O Hf Hf Sr O O O O O Sr O Sr Sr Sr O Sr O Ho Ho O", "tags": "00010011011110000011101100110101000001010110010010111111110011111000000011221221212122212111122122222211211112222122112211212112221121111212111211111111111111111", "positions_angstrom": [[3.497, 2.172, 6.235], [4.709, 10.22, 8.562], [0.591, 2.062, 8.597], [7.431, 2.587, 9.289], [2.102, 1.363, 6.245], [1.678, 7.81, 5.137], [0.894, 2.055, 10.198], [3.752, 3.686, 11.821], [9.574, 1.588, 8.253], [8.331, 0.549, 10.569], [7.108, 4.109, 9.721], [9.616, 5.23, 11.437], [6.035, 4.383, 10.894], [1.025, 2.388, 5.58], [9.637, 4.157, 6.328], [4.038, 8.484, 5.789], [7.383, 0.137, 8.204], [5.687, 0.768, 6.395], [6.11, 9.974, 11.908], [4.726, 4.966, 11.659], [10.418, 6.163, 10.303], [10.448, 8.305, 8.87], [4.356, 1.023, 9.484], [8.469, 4.638, 10.436], [1.365, 6.654, 7.518], [8.922, 6.267, 7.949], [8.228, 7.598, 10.158], [2.346, 7.824, 9.807], [2.509, 8.99, 5.895], [8.563, 9.15, 12.305], [2.26, 10.498, 5.37], [2.892, 0.551, 9.991], [4.19, 7.248, 8.166], [8.236, 1.189, 9.072], [9.948, 6.637, 5.602], [6.011, 10.142, 7.536], [7.526, 5.428, 5.908], [3.908, 7.304, 9.738], [5.747, 3.474, 6.31], [4.914, 8.351, 10.39], [4.978, 2.168, 6.85], [9.02, 6.513, 12.427], [10.359, 4.347, 12.486], [4.911, 2.234, 8.493], [9.001, 5.64, 6.457], [6.542, 7.494, 12.246], [5.216, 6.1, 6.27], [1.629, 1.094, 7.794], [1.783, 0.987, 11.108], [0.963, 3.523, 7.957], [5.318, 8.554, 11.94], [9.479, 7.04, 9.262], [6.533, 1.449, 14.271], [4.24, 2.194, 12.161], [8.078, 7.671, 11.786], [3.967, 5.956, 10.601], [4.956, 5.552, 13.137], [2.787, 1.454, 12.397], [6.573, 4.87, 8.363], [2.074, 9.091, 7.448], [7.694, 1.043, 13.117], [5.017, 1.539, 10.886], [0.838, 10.429, 11.789], [5.216, 2.178, 13.463], [7.647, 10.463, 11.909], [6.244, 4.941, 6.756], [4.938, 7.596, 6.798], [1.471, 7.997, 8.443], [6.199, 8.6, 7.07], [1.042, 6.544, 5.919], [1.518, 5.007, 5.635], [0.704, 3.779, 6.355], [9.839, 9.276, 19.785], [4.641, 7.816, 19.929], [6.354, 6.466, 22.048], [9.854, 3.943, 21.858], [7.99, 6.352, 18.139], [8.104, 5.35, 22.34], [8.1, 9.23, 23.793], [8.066, 10.283, 20.221], [6.354, 3.941, 21.856], [8.015, 5.156, 20.208], [2.854, 6.465, 22.049], [3.015, 10.224, 18.13], [4.603, 5.351, 22.34], [1.102, 0.103, 22.325], [8.107, 6.791, 23.86], [4.586, 5.066, 20.04], [9.853, 1.222, 22.04], [4.614, 2.537, 20.133], [6.166, 10.189, 18.067], [0.803, 2.648, 19.2], [0.878, 7.874, 19.595], [4.601, 9.231, 23.797], [4.604, 6.79, 23.863], [3.08, 2.264, 18.094], [6.351, 9.194, 21.844], [4.602, 3.977, 23.809], [9.854, 6.468, 22.038], [4.602, 1.535, 23.854], [9.854, 9.197, 21.842], [6.354, 7.94, 23.43], [4.003, 6.731, 14.507], [6.222, 7.567, 18.033], [2.854, 9.191, 21.843], [4.558, 6.326, 18.33], [9.768, 3.911, 19.769], [9.783, 5.232, 18.225], [8.475, 10.052, 15.65], [1.102, 5.351, 22.338], [9.854, 7.938, 23.425], [1.104, 3.977, 23.81], [1.103, 1.534, 23.856], [4.624, 8.365, 15.449], [2.854, 7.94, 23.431], [2.853, 1.218, 22.038], [0.638, 6.872, 16.613], [4.645, 1.101, 18.692], [9.854, 2.684, 23.438], [6.353, 2.684, 23.436], [7.249, 2.517, 15.22], [1.368, 0.991, 18.093], [8.102, 3.977, 23.812], [1.196, 10.392, 20.164], [2.852, 3.941, 21.855], [1.118, 1.004, 16.162], [4.456, 5.82, 16.237], [4.602, 0.102, 22.324], [1.099, 6.79, 23.86], [6.353, 1.218, 22.042], [6.4, 3.682, 19.664], [2.839, 3.666, 19.676], [8.103, 1.535, 23.858], [2.863, 8.887, 19.692], [1.146, 5.04, 20.212], [8.348, 7.9, 19.379], [8.349, 7.264, 16.409], [1.102, 9.23, 23.796], [1.23, 6.284, 18.355], [8.103, 0.104, 22.325], [5.987, 2.416, 18.01], [10.128, 10.23, 18.049], [6.388, 8.949, 19.671], [2.853, 2.684, 23.434], [1.434, 8.138, 12.343], [2.16, 6.471, 14.023], [2.798, 4.958, 18.168], [0.834, 9.174, 14.461], [5.753, 0.299, 15.079], [2.909, 7.5, 18.18], [3.155, 10.187, 15.024], [6.417, 5.002, 18.064], [10.19, 0.72, 13.988], [8.056, 1.277, 17.408], [5.309, 3.668, 16.083], [4.023, 8.398, 12.861], [0.099, 5.577, 14.63], [4.637, 10.293, 20.232], [6.597, 8.934, 16.154], [10.16, 8.82, 16.209], [8.228, 2.716, 19.413]]}, "structure_after_r2SCAN": {"cell_angstrom": [10.5, 10.5, 29.0], "elements": "O O Si O Si O O O O O Si Si O O O O O O O Si O O Si O O O O O Si O O O O Si O Si O Si O O Si O O O Si O O O Si O Si Si Si Si Si O O O O O O O O O Si Si Si Si O Si O Si Hf O O O Hf Hf O O O O O O Hf Hf O O O O O O O O O O O O O O O Hf Hf O O Hf Hf O O Hf Hf O O O Hf O O Hf Hf Hf O Hf O O O O O Hf O O Hf Hf O Hf O O O O Hf Hf O O Hf Hf Sr O O O O O Sr O Sr Sr Sr O Sr O Ho Ho O", "tags": "00010011011110000011101100110101000001010110010010111111110011111000000011221221212122212111122122222211211112222122112211212112221121111212111211111111111111111", "positions_angstrom": [[3.497, 2.172, 6.235], [4.709, 10.22, 8.562], [0.591, 2.062, 8.597], [7.416, 2.561, 9.316], [2.102, 1.363, 6.245], [1.678, 7.81, 5.137], [0.922, 2.092, 10.188], [3.699, 3.625, 11.714], [9.574, 1.588, 8.253], [8.431, 0.461, 10.499], [7.095, 4.092, 9.71], [9.624, 5.172, 11.396], [6.003, 4.35, 10.859], [1.025, 2.388, 5.58], [9.637, 4.157, 6.328], [4.038, 8.484, 5.789], [7.383, 0.137, 8.204], [5.687, 0.768, 6.395], [6.17, 9.908, 11.787], [4.665, 4.912, 11.576], [10.426, 6.133, 10.281], [10.448, 8.305, 8.87], [4.366, 1.02, 9.471], [8.456, 4.628, 10.401], [1.365, 6.654, 7.518], [8.922, 6.267, 7.949], [8.225, 7.556, 10.16], [2.362, 7.846, 9.8], [2.509, 8.99, 5.895], [8.607, 9.082, 12.269], [2.26, 10.498, 5.37], [2.9, 0.567, 9.958], [4.19, 7.248, 8.166], [8.236, 1.189, 9.072], [9.948, 6.637, 5.602], [6.011, 10.142, 7.536], [7.526, 5.428, 5.908], [3.905, 7.275, 9.724], [5.747, 3.474, 6.31], [5.04, 8.227, 10.304], [4.978, 2.168, 6.85], [9.036, 6.437, 12.402], [10.335, 4.226, 12.408], [4.911, 2.234, 8.493], [9.001, 5.64, 6.457], [6.562, 7.459, 12.292], [5.216, 6.1, 6.27], [1.629, 1.094, 7.794], [1.797, 0.994, 11.07], [0.963, 3.523, 7.957], [5.36, 8.504, 11.855], [9.483, 7.03, 9.26], [6.62, 1.445, 14.093], [4.255, 2.173, 12.112], [8.091, 7.603, 11.79], [3.901, 5.898, 10.532], [4.903, 5.499, 13.045], [2.818, 1.402, 12.377], [6.573, 4.87, 8.363], [2.074, 9.091, 7.448], [7.731, 1.051, 12.918], [5.047, 1.492, 10.868], [0.818, 10.44, 11.688], [5.284, 2.252, 13.365], [7.709, 10.387, 11.812], [6.244, 4.941, 6.756], [4.938, 7.596, 6.798], [1.471, 7.997, 8.443], [6.199, 8.6, 7.07], [1.042, 6.544, 5.919], [1.518, 5.007, 5.635], [0.704, 3.779, 6.355], [9.969, 9.271, 19.368], [4.742, 7.821, 19.532], [6.457, 6.444, 21.623], [9.957, 3.92, 21.434], [8.097, 6.295, 17.713], [8.207, 5.328, 21.916], [8.203, 9.207, 23.369], [8.175, 10.258, 19.78], [6.457, 3.919, 21.432], [8.128, 5.165, 19.769], [2.956, 6.443, 21.625], [3.078, 10.243, 17.659], [4.706, 5.329, 21.915], [1.205, 0.081, 21.901], [8.21, 6.768, 23.436], [4.698, 5.045, 19.657], [9.956, 1.2, 21.615], [4.716, 2.512, 19.728], [6.248, 10.152, 17.666], [0.912, 2.642, 18.859], [1.002, 7.876, 19.272], [4.704, 9.208, 23.373], [4.707, 6.768, 23.438], [3.175, 2.278, 17.707], [6.454, 9.171, 21.42], [4.705, 3.954, 23.384], [9.957, 6.446, 21.614], [4.704, 1.512, 23.43], [9.957, 9.174, 21.418], [6.457, 7.918, 23.006], [3.919, 6.773, 14.307], [6.349, 7.535, 17.667], [2.956, 9.169, 21.419], [4.654, 6.329, 17.995], [9.859, 3.895, 19.357], [9.882, 5.141, 17.748], [8.472, 10.013, 15.331], [1.205, 5.328, 21.914], [9.957, 7.916, 23.0], [1.207, 3.955, 23.386], [1.206, 1.512, 23.432], [4.604, 8.398, 15.215], [2.956, 7.917, 23.006], [2.956, 1.195, 21.614], [0.692, 6.906, 16.327], [4.734, 1.102, 18.266], [9.956, 2.662, 23.013], [6.456, 2.661, 23.012], [7.419, 2.492, 14.994], [1.442, 1.052, 17.692], [8.205, 3.954, 23.388], [1.302, 10.401, 19.74], [2.955, 3.919, 21.43], [1.12, 1.365, 15.814], [4.504, 5.839, 15.951], [4.705, 0.079, 21.9], [1.202, 6.767, 23.436], [6.456, 1.196, 21.617], [6.49, 3.658, 19.258], [2.934, 3.648, 19.282], [8.206, 1.512, 23.434], [2.964, 8.919, 19.273], [1.214, 5.035, 19.804], [8.534, 7.905, 18.856], [8.387, 7.131, 15.929], [1.205, 9.207, 23.372], [1.332, 6.3, 18.034], [8.206, 0.082, 21.9], [6.084, 2.406, 17.607], [10.287, 10.18, 17.592], [6.502, 8.934, 19.261], [2.956, 2.661, 23.01], [1.31, 8.135, 12.252], [2.071, 6.454, 13.845], [2.884, 4.963, 17.81], [0.91, 9.308, 14.32], [5.805, 0.295, 14.848], [2.997, 7.499, 17.817], [3.166, 10.249, 14.828], [6.505, 4.982, 17.666], [10.214, 0.836, 13.829], [8.151, 1.209, 17.106], [5.478, 3.761, 15.687], [3.994, 8.373, 12.667], [0.102, 5.347, 14.61], [4.72, 10.283, 19.796], [6.615, 8.885, 15.814], [10.109, 8.73, 15.87], [8.317, 2.698, 19.051]]}, "notes_on_the_results": {"known_limit": "Where our DFT code holds a lanthanide's 4f shell in the core, it uses pslibrary's PAW files with an added f projector. That projector was set by agreement with VASP, so a repeat in VASP isn't wholly independent. "}, "run_times": ["melt and quench of 2 cells with the learned potential PET-MAD, 64 runs (161 atoms): 2,515 to 6,656 s each on 4 vCPUs (AMD EPYC, Intel Xeon).", "r²SCAN relaxation in our DFT code, 128 runs (161 atoms): 128 to 1,848 s each on 16 vCPUs (AMD EPYC, Intel Xeon).", "HSE06 single point in our DFT code, 4 runs (161 atoms): 502 to 836 s each on 16 vCPUs (AMD EPYC, Intel Xeon)."]}